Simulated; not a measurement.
{"formula": "K3B6O10Cl", "space_group": "R3m", "property": "an insulator's quasiparticle gap, as photoemission measures it", "method": {"name": "a repeat of G₀W₀, starting from the crystal as relaxed in r²SCAN", "program": "VASP 6.6.1", "settings": {"start": "r²SCAN"}, "as_run": ["G₀W₀ was repeated only on a coarser k-mesh and with the smaller bases, with no estimate of the repeat's own error. The corrections for finer meshes and for the largest basis are our DFT code's in both results, and are unchecked."], "by_quantity": ["band gap, least direct gap: G₀W₀ from r²SCAN"], "the_first_calculation_in_general": "One step of many-body perturbation theory corrects a starting functional's band edges for screened exchange and correlation. Excitons, phonons and spin–orbit coupling, which usually lower absorption edges, are left out. Started from r²SCAN it averaged 0.1 eV above 24 simple solids' measured gaps, and started from HSE06 0.3, scattering by 0.2. From r²SCAN, shallow filled d levels left gaps too narrow, by 1.4 eV in CuCl and 0.5 in ZnO, probably partly because our basis is incomplete. Our DFT code calculates the quasiparticle levels. Our own scripts extrapolate them in plane waves and k-points, interpolate the corrections onto the crystal's denser bands, and for heavy atoms may estimate spin–orbit coupling from its effect in r²SCAN."}, "notes": ["VASP repeated G₀W₀ from r²SCAN on the ground state's structure, with its own PAW files, on 4 k-points. VASP also repeated the runs that extrapolate the basis, up to a cutoff of 165 eV in the screening, on a coarse mesh. The corrections for finer meshes and higher cutoffs are our DFT code's."], "caution": "Some of these results are doubtful; see the notes after them.", "values": {"band_gap_by_G₀W₀_from_r²SCAN_in_eV": 8.95, "least_direct_gap_by_G₀W₀_from_r²SCAN_in_eV": 9.0, "excess_of_the_least_direct_gap_over_the_band_gap_by_G₀W₀_from_r²SCAN_in_eV": 0.05}, "structure": {"cell": {"a": 10.073, "c": 8.86}, "sites": [["K", "9b", 0.1538, 0.8462, 0], ["B", "9b", 0.1506, 0.8494, 0.5538], ["B", "9b", 0.246, 0.754, 0.3354], ["O", "3a", 0, 0, 0.6601], ["O", "9b", 0.2228, 0.7772, 0.4925], ["O", "18c", 0.0994, 0.4319, 0.257], ["Cl", "3a", 0, 0, 0.2098]], "relaxed_in": "r²SCAN", "starting_structure": "a measured one from the Crystallography Open Database"}, "notes_on_the_results": {"notes": ["Band gap by G₀W₀: 8.95 eV with VASP's runs in place of those of our DFT code, against 8.95 from our DFT code alone. The least direct gap is 9.00 eV, against 9.01.", "G₀W₀ was repeated only on a coarser k-mesh and with the smaller bases, with no estimate of the repeat's own error. The corrections for finer meshes and for the largest basis are our DFT code's in both results, and are unchecked."]}, "run_times": {"this_calculation": ["VASP, G₀W₀@r²SCAN quasiparticle energies with their ground state, 3 runs (20 atoms, 4 k-points): from 1.8 min (688 bands, 105 eV screening cutoff) to 6.2 min (1,312 bands, 165 eV screening cutoff) on 16 vCPUs (AMD EPYC), summing to 11 min."]}}